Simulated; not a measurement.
{"series": "the step Si–Si + a free H atom → Si• + H–Si, or a bridge of H, at the O vacancy of amorphous SiO₂ in a stack of amorphous HfO₂ on amorphous SiO₂ (model 2), by its depth at interface 1, amorphous HfO₂ under amorphous SiO₂", "what_changes": "its depth, and with it the local bonds and strain, which differ from site to site", "about": "These values are gathered from the members' own records, and the series may have further members that aren't given here. A pair of members is compared in the methods that have both. The methods disagree on it if two put it in opposite orders, each by more than any stated margin, and it's otherwise too close to tell if one is within that margin. Signs are counted likewise. A percentage is null where the mean size is within the margin. Agreement between methods doesn't show that they're right.", "quantities": [{"quantity": "the barrier from the start, in eV", "methods_and_checks": ["Plane-wave PAW DFT, with waves that fade out about a cutoff of 510 eV and end at 561, the one k-point (¼, ¼, ¼) and 0.01 eV of Gaussian smearing. A learned potential proposed each route, and r²SCAN and HSE06 each relaxed its ends and its elastic band, unless a member's note says otherwise. The other hybrids are single points on HSE06's path, and the other functionals on r²SCAN's. Each member has its own lowest route, so the partner atoms can differ, as well as what the series changes. A route has a start and an end. Each is this route's own local minimum, with the reactants or the products side by side, and their lowest form can lie well under it. A site alone was relaxed once from the clean stack's structure, with no search for lower forms. Against 10 measured activation energies of H₂'s reaction with dangling bonds and of the H's loss, with zero-point terms, HSE06 was 0.35 eV off on average (16% of their size). That missed our marks, but beat predicting no change between like cases. The others' mean misses were: HISS 0.36 eV (17%), r²SCAN 0.39 eV (18%). At the Si and Ge of a channel, its barriers counted from H₂ in the gas were on average 0.33 eV too low (21%), and its energies to free an H atom 0.48 eV too high (18%). Some of the measured barriers count from H₂ dissolved in the oxide, which could move that first error by 0.1 eV (6%) either way. Those are all in Si, SiGe, SiC or SiO₂, and no other material's, passivant's or step's energy was checked."], "members": [{"member": "at a depth of 1.2 Å (O76, which was bonded to four O)", "HSE06": 0.12, "HISS": 0.12, "LC-ωPBE": 0.12, "r²SCAN": 0.05, "r²SCAN+rVV10": 0.05, "RPBE": 0.15}, {"member": "at a depth of 5.3 Å (O97, which was bonded to four O)", "HSE06": 0.11, "HISS": 0.13, "LC-ωPBE": 0.14, "r²SCAN": 0.08, "r²SCAN+rVV10": 0.08, "RPBE": 0.11}], "agreement": {"margin": 0.05, "all methods": {"on_each_member's_sign": {"agree": 1, "disagree": 0, "too_close_to_tell": 1}, "on_each_pair's_order": {"agree": 0, "disagree": 0, "too_close_to_tell": 1}}, "HISS against HSE06": {"on_each_member's_sign": {"agree": 2, "disagree": 0}, "on_each_pair's_order": {"agree": 0, "disagree": 0, "too_close_to_tell": 1}, "mean_difference": 0.01, "mean_absolute_difference_as_percent_of_the_mean_size": 8.7, "mean_absolute_difference_in_changes_between_members_as_percent_of_their_mean_size": null}, "LC-ωPBE against HSE06": {"on_each_member's_sign": {"agree": 2, "disagree": 0}, "on_each_pair's_order": {"agree": 0, "disagree": 0, "too_close_to_tell": 1}, "mean_difference": 0.015, "mean_absolute_difference_as_percent_of_the_mean_size": 13.0, "mean_absolute_difference_in_changes_between_members_as_percent_of_their_mean_size": null}, "r²SCAN against HSE06": {"on_each_member's_sign": {"agree": 1, "disagree": 0, "too_close_to_tell": 1}, "on_each_pair's_order": {"agree": 0, "disagree": 0, "too_close_to_tell": 1}, "mean_difference": -0.05, "mean_absolute_difference_as_percent_of_the_mean_size": 43.5, "mean_absolute_difference_in_changes_between_members_as_percent_of_their_mean_size": null}, "r²SCAN+rVV10 against HSE06": {"on_each_member's_sign": {"agree": 1, "disagree": 0, "too_close_to_tell": 1}, "on_each_pair's_order": {"agree": 0, "disagree": 0, "too_close_to_tell": 1}, "mean_difference": -0.05, "mean_absolute_difference_as_percent_of_the_mean_size": 43.5, "mean_absolute_difference_in_changes_between_members_as_percent_of_their_mean_size": null}, "RPBE against HSE06": {"on_each_member's_sign": {"agree": 2, "disagree": 0}, "on_each_pair's_order": {"agree": 0, "disagree": 0, "too_close_to_tell": 1}, "mean_difference": 0.015, "mean_absolute_difference_as_percent_of_the_mean_size": 13.0, "mean_absolute_difference_in_changes_between_members_as_percent_of_their_mean_size": null}}}, {"quantity": "the reverse barrier, in eV", "methods_and_checks": ["Plane-wave PAW DFT, with waves that fade out about a cutoff of 510 eV and end at 561, the one k-point (¼, ¼, ¼) and 0.01 eV of Gaussian smearing. A learned potential proposed each route, and r²SCAN and HSE06 each relaxed its ends and its elastic band, unless a member's note says otherwise. The other hybrids are single points on HSE06's path, and the other functionals on r²SCAN's. Each member has its own lowest route, so the partner atoms can differ, as well as what the series changes. A route has a start and an end. Each is this route's own local minimum, with the reactants or the products side by side, and their lowest form can lie well under it. A site alone was relaxed once from the clean stack's structure, with no search for lower forms. Against 10 measured activation energies of H₂'s reaction with dangling bonds and of the H's loss, with zero-point terms, HSE06 was 0.35 eV off on average (16% of their size). That missed our marks, but beat predicting no change between like cases. The others' mean misses were: HISS 0.36 eV (17%), r²SCAN 0.39 eV (18%). At the Si and Ge of a channel, its barriers counted from H₂ in the gas were on average 0.33 eV too low (21%), and its energies to free an H atom 0.48 eV too high (18%). Some of the measured barriers count from H₂ dissolved in the oxide, which could move that first error by 0.1 eV (6%) either way. Those are all in Si, SiGe, SiC or SiO₂, and no other material's, passivant's or step's energy was checked."], "members": [{"member": "at a depth of 1.2 Å (O76, which was bonded to four O)", "HSE06": 0.67, "HISS": 0.67, "LC-ωPBE": 0.66, "r²SCAN": 0.72, "r²SCAN+rVV10": 0.71, "RPBE": 0.66}, {"member": "at a depth of 5.3 Å (O97, which was bonded to four O)", "HSE06": 1.79, "HISS": 1.88, "LC-ωPBE": 1.84, "r²SCAN": 1.84, "r²SCAN+rVV10": 1.83, "RPBE": 1.72}], "agreement": {"margin": 0.05, "all methods": {"on_each_member's_sign": {"agree": 2, "disagree": 0}, "on_each_pair's_order": {"agree": 1, "disagree": 0}}, "HISS against HSE06": {"on_each_member's_sign": {"agree": 2, "disagree": 0}, "on_each_pair's_order": {"agree": 1, "disagree": 0}, "mean_difference": 0.045, "mean_absolute_difference_as_percent_of_the_mean_size": 3.7, "mean_absolute_difference_in_changes_between_members_as_percent_of_their_mean_size": 8.0}, "LC-ωPBE against HSE06": {"on_each_member's_sign": {"agree": 2, "disagree": 0}, "on_each_pair's_order": {"agree": 1, "disagree": 0}, "mean_difference": 0.02, "mean_absolute_difference_as_percent_of_the_mean_size": 2.4, "mean_absolute_difference_in_changes_between_members_as_percent_of_their_mean_size": 5.4}, "r²SCAN against HSE06": {"on_each_member's_sign": {"agree": 2, "disagree": 0}, "on_each_pair's_order": {"agree": 1, "disagree": 0}, "mean_difference": 0.05, "mean_absolute_difference_as_percent_of_the_mean_size": 4.1, "mean_absolute_difference_in_changes_between_members_as_percent_of_their_mean_size": 0.0}, "r²SCAN+rVV10 against HSE06": {"on_each_member's_sign": {"agree": 2, "disagree": 0}, "on_each_pair's_order": {"agree": 1, "disagree": 0}, "mean_difference": 0.04, "mean_absolute_difference_as_percent_of_the_mean_size": 3.3, "mean_absolute_difference_in_changes_between_members_as_percent_of_their_mean_size": 0.0}, "RPBE against HSE06": {"on_each_member's_sign": {"agree": 2, "disagree": 0}, "on_each_pair's_order": {"agree": 1, "disagree": 0}, "mean_difference": -0.04, "mean_absolute_difference_as_percent_of_the_mean_size": 3.3, "mean_absolute_difference_in_changes_between_members_as_percent_of_their_mean_size": 5.4}}}, {"quantity": "the reaction energy, in eV", "methods_and_checks": ["Plane-wave PAW DFT, with waves that fade out about a cutoff of 510 eV and end at 561, the one k-point (¼, ¼, ¼) and 0.01 eV of Gaussian smearing. A learned potential proposed each route, and r²SCAN and HSE06 each relaxed its ends and its elastic band, unless a member's note says otherwise. The other hybrids are single points on HSE06's path, and the other functionals on r²SCAN's. Each member has its own lowest route, so the partner atoms can differ, as well as what the series changes. A route has a start and an end. Each is this route's own local minimum, with the reactants or the products side by side, and their lowest form can lie well under it. A site alone was relaxed once from the clean stack's structure, with no search for lower forms. Against 10 measured activation energies of H₂'s reaction with dangling bonds and of the H's loss, with zero-point terms, HSE06 was 0.35 eV off on average (16% of their size). That missed our marks, but beat predicting no change between like cases. The others' mean misses were: HISS 0.36 eV (17%), r²SCAN 0.39 eV (18%). At the Si and Ge of a channel, its barriers counted from H₂ in the gas were on average 0.33 eV too low (21%), and its energies to free an H atom 0.48 eV too high (18%). Some of the measured barriers count from H₂ dissolved in the oxide, which could move that first error by 0.1 eV (6%) either way. Those are all in Si, SiGe, SiC or SiO₂, and no other material's, passivant's or step's energy was checked."], "members": [{"member": "at a depth of 1.2 Å (O76, which was bonded to four O)", "HSE06": -0.55, "HISS": -0.56, "LC-ωPBE": -0.53, "r²SCAN": -0.67, "r²SCAN+rVV10": -0.66, "RPBE": -0.51}, {"member": "at a depth of 5.3 Å (O97, which was bonded to four O)", "HSE06": -1.68, "HISS": -1.75, "LC-ωPBE": -1.71, "r²SCAN": -1.76, "r²SCAN+rVV10": -1.74, "RPBE": -1.6}], "agreement": {"margin": 0.05, "all methods": {"on_each_member's_sign": {"agree": 2, "disagree": 0}, "on_each_pair's_order": {"agree": 1, "disagree": 0}}, "HISS against HSE06": {"on_each_member's_sign": {"agree": 2, "disagree": 0}, "on_each_pair's_order": {"agree": 1, "disagree": 0}, "mean_difference": -0.04, "mean_absolute_difference_as_percent_of_the_mean_size": 3.6, "mean_absolute_difference_in_changes_between_members_as_percent_of_their_mean_size": 5.3}, "LC-ωPBE against HSE06": {"on_each_member's_sign": {"agree": 2, "disagree": 0}, "on_each_pair's_order": {"agree": 1, "disagree": 0}, "mean_difference": -0.005, "mean_absolute_difference_as_percent_of_the_mean_size": 2.2, "mean_absolute_difference_in_changes_between_members_as_percent_of_their_mean_size": 4.4}, "r²SCAN against HSE06": {"on_each_member's_sign": {"agree": 2, "disagree": 0}, "on_each_pair's_order": {"agree": 1, "disagree": 0}, "mean_difference": -0.1, "mean_absolute_difference_as_percent_of_the_mean_size": 9.0, "mean_absolute_difference_in_changes_between_members_as_percent_of_their_mean_size": 3.5}, "r²SCAN+rVV10 against HSE06": {"on_each_member's_sign": {"agree": 2, "disagree": 0}, "on_each_pair's_order": {"agree": 1, "disagree": 0}, "mean_difference": -0.085, "mean_absolute_difference_as_percent_of_the_mean_size": 7.6, "mean_absolute_difference_in_changes_between_members_as_percent_of_their_mean_size": 4.4}, "RPBE against HSE06": {"on_each_member's_sign": {"agree": 2, "disagree": 0}, "on_each_pair's_order": {"agree": 1, "disagree": 0}, "mean_difference": 0.06, "mean_absolute_difference_as_percent_of_the_mean_size": 5.4, "mean_absolute_difference_in_changes_between_members_as_percent_of_their_mean_size": 3.5}}}, {"quantity": "the top's height over the separated reactants, with the site neutral, any molecule in the gas and any carrier at the band edge of amorphous HfO₂, in eV", "methods_and_checks": ["Plane-wave PAW DFT, with waves that fade out about a cutoff of 510 eV and end at 561, the one k-point (¼, ¼, ¼) and 0.01 eV of Gaussian smearing. A learned potential proposed each route, and r²SCAN and HSE06 each relaxed its ends and its elastic band, unless a member's note says otherwise. The other hybrids are single points on HSE06's path, and the other functionals on r²SCAN's. Each member has its own lowest route, so the partner atoms can differ, as well as what the series changes. A route has a start and an end. Each is this route's own local minimum, with the reactants or the products side by side, and their lowest form can lie well under it. A site alone was relaxed once from the clean stack's structure, with no search for lower forms. Against 10 measured activation energies of H₂'s reaction with dangling bonds and of the H's loss, with zero-point terms, HSE06 was 0.35 eV off on average (16% of their size). That missed our marks, but beat predicting no change between like cases. The others' mean misses were: HISS 0.36 eV (17%), r²SCAN 0.39 eV (18%). At the Si and Ge of a channel, its barriers counted from H₂ in the gas were on average 0.33 eV too low (21%), and its energies to free an H atom 0.48 eV too high (18%). Some of the measured barriers count from H₂ dissolved in the oxide, which could move that first error by 0.1 eV (6%) either way. Those are all in Si, SiGe, SiC or SiO₂, and no other material's, passivant's or step's energy was checked."], "members": [{"member": "at a depth of 1.2 Å (O76, which was bonded to four O)", "HSE06": 0.13, "HISS": 0.12, "LC-ωPBE": 0.14, "r²SCAN": -0.03, "r²SCAN+rVV10": -0.11, "RPBE": 0.25}, {"member": "at a depth of 5.3 Å (O97, which was bonded to four O)", "HSE06": 0.19, "HISS": 0.19, "LC-ωPBE": 0.22, "r²SCAN": 0.02, "r²SCAN+rVV10": -0.05, "RPBE": 0.3}], "agreement": {"margin": 0.05, "all methods": {"on_each_member's_sign": {"agree": 0, "disagree": 1, "too_close_to_tell": 1}, "on_each_pair's_order": {"agree": 0, "disagree": 0, "too_close_to_tell": 1}}, "HISS against HSE06": {"on_each_member's_sign": {"agree": 2, "disagree": 0}, "on_each_pair's_order": {"agree": 1, "disagree": 0}, "mean_difference": -0.005, "mean_absolute_difference_as_percent_of_the_mean_size": 3.1, "mean_absolute_difference_in_changes_between_members_as_percent_of_their_mean_size": 16.7}, "LC-ωPBE against HSE06": {"on_each_member's_sign": {"agree": 2, "disagree": 0}, "on_each_pair's_order": {"agree": 1, "disagree": 0}, "mean_difference": 0.02, "mean_absolute_difference_as_percent_of_the_mean_size": 12.5, "mean_absolute_difference_in_changes_between_members_as_percent_of_their_mean_size": 33.3}, "r²SCAN against HSE06": {"on_each_member's_sign": {"agree": 0, "disagree": 0, "too_close_to_tell": 2}, "on_each_pair's_order": {"agree": 0, "disagree": 0, "too_close_to_tell": 1}, "mean_difference": -0.165, "mean_absolute_difference_as_percent_of_the_mean_size": 103.1, "mean_absolute_difference_in_changes_between_members_as_percent_of_their_mean_size": 16.7}, "r²SCAN+rVV10 against HSE06": {"on_each_member's_sign": {"agree": 0, "disagree": 1, "too_close_to_tell": 1}, "on_each_pair's_order": {"agree": 1, "disagree": 0}, "mean_difference": -0.24, "mean_absolute_difference_as_percent_of_the_mean_size": 150.0, "mean_absolute_difference_in_changes_between_members_as_percent_of_their_mean_size": 0.0}, "RPBE against HSE06": {"on_each_member's_sign": {"agree": 2, "disagree": 0}, "on_each_pair's_order": {"agree": 0, "disagree": 0, "too_close_to_tell": 1}, "mean_difference": 0.115, "mean_absolute_difference_as_percent_of_the_mean_size": 71.9, "mean_absolute_difference_in_changes_between_members_as_percent_of_their_mean_size": 16.7}}}]}